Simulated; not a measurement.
{"formula": "Cr2RhWO8", "space_group": "Cmmm", "property": "refractive index and optical absorption", "method": {"name": "r²SCAN+U by independent particles, moved to HSE06's gap, without excitons, local fields, phonons or spin–orbit coupling", "program": "dft", "known_error": "We have no test on magnets, and in our tests on 54 other crystals with direct gaps over 1.2 eV, it missed the refractive index measured below the gap by 3% on average."}, "notes": ["Spin–orbit coupling, which is left out, may change the gap and this spectrum.", "The onsets share the error of HSE06's gap. In our tests on 44 magnetic insulators of 3d metals, HSE06 missed the measured gap, mostly an edge of absorption, by 0.7 eV on average, and was usually too wide.", "The remaining notes are on the crystal's structure and ground state.", "In our tests on oxides, the gap in r²SCAN with a U missed measured ones by 0.5 eV on average, and was about as often too wide as too narrow.", "r²SCAN+U can choose the wrong magnetic order, or give one to a crystal that really has none."], "caution": "Some of these results are doubtful; see the notes after them.", "structure": {"cell": {"a": 6.374, "b": 6.55, "c": 5.967}, "sites": [["Cr", "4k", 0, 0, 0.2453], ["Rh", "2b", 0.5, 0, 0], ["W", "2c", 0.5, 0, 0.5], ["O", "4g", 0.1947, 0, 0], ["O", "4h", 0.199, 0, 0.5], ["O", "8n", 0, 0.3022, 0.2636]], "relaxed_in": "r²SCAN+U (U = 1 eV on Cr and 3 eV on W)", "starting_structure": "a calculated one from the Alexandria database"}, "values": {"refractive_index_at_long_wavelengths": 3.06, "electronic_permittivity": 9.76, "refractive_index_at_589_nm": 2.34, "refractive_index_at_589_nm_by_polarisation": {"along a": 0.31, "along b": 2.62, "along c": 4.07}, "birefringence_at_long_wavelengths": 1.453, "birefringence_at_589_nm": 3.763, "abbe_number": null, "onset_of_direct_absorption_at_1_per_μm_eV": 1.22, "onset_above_band_gap_eV": 0.02, "onset_of_direct_absorption_at_10_per_μm_eV": 1.26, "direct_absorption_at_589_nm_per_μm": 15, "efficiency_of_an_ideal_solar_cell_0.5_μm_thick_by_direct_absorption_percent": 32.5}, "ground_state": {"method": "r²SCAN+U", "program": "dft", "energy_above_hull_meV_per_atom": 23, "magnetic_order": "antiferromagnetic"}, "notes_on_the_results": {"notes": ["Every transition is moved up by 0.65 eV, which makes the least direct gap 1.22 eV, as in HSE06. That is also its band gap, to within 0.02 eV.", "The transition across r²SCAN+U's least direct gap is weak: its Kane energy 2|p|²/m is 0.53 eV, as a mean over polarisations (1.6 along a, 0.00 along b and 0.00 along c). The first transition at that point whose mean Kane energy is 1 eV or more lies 2.95 eV higher. But absorption is strong just above that gap, so the transition across the least direct gap doesn't describe the edge.", "Some polarisation reaches 1 per μm at 1.22 eV, and at 1.91 eV all of them do, a spread of 0.69 eV. By axis, it is first reached at 1.22 eV along a, 1.91 eV along b and 1.48 eV along c.", "Up to 8 eV, the mean ε₂, smoothed by 0.1 eV, has peaks of 16 at 1.5 eV, 2.4 at 2.2 eV, 5.9 at 3.5 eV and 8.5 at 5.3 eV.", "Light of 589 nm lies above the direct gap, so the index there is the real part of a complex one, which we haven't tested and which can change fast with the wavelength. The mean index rises by 0.4596 from 656 to 486 nm, for an Abbe number of 2.9, which doesn't count, since the crystal absorbs at or near those wavelengths.", "The mean indices, the absorption, its onsets and the efficiency are from n and k averaged over the three principal polarisations, whose permittivities are the eigenvalues of the complex tensor. The electronic permittivity is the mean of those eigenvalues in the static limit, and so needn't be the mean index squared. At 589 nm the three polarisations have indices of 0.31, 2.62 and 4.07, and coefficients 4πk/λ of 26, 0.65 and 19 per μm. Where the polarisations differ much, a real film or powder can be far from their mean, depending on its grains' size and orientation. For the first polarisation, ε₁ is negative, and a flat face would reflect 62% of the light, so the coefficient says how fast light dies away inside the crystal, and not how much of a beam is absorbed. Strong transitions at lower photon energies push at least one polarisation's ε₁ near or below zero there. Local fields and those transitions' lifetimes would move and weaken that resonance, so the values at this wavelength are only rough.", "Sunlight (AM1.5G) offers 40.0 mA/cm² above the band gap of 1.20 eV, of which a film 500 nm thick on a mirror, with no reflection at its front, absorbs 39.0. With only the radiative loss of a perfect absorber with that gap, a film's efficiency would be 32.5%. That is as uncertain as the absorption near the edge.", "The shift exceeds the gap that it corrects, so the strength of the absorption near the edge is uncertain. Where that absorption is strong, the index is uncertain too, even at long wavelengths. In a magnet one shift for all transitions is crude, and those within an ion's own shell, which colour many such crystals, are missing. If p, d or f levels of W form a band edge, spin–orbit coupling mixes them, which can brighten a weak or forbidden transition, though not one that parity forbids, and can shrink the spread between polarisations.", "HSE06 can hold up moments and open a false gap in a compound of a 4d or 5d metal that is really a metal, as many ruthenates and molybdates are."]}, "run_times": {"this_property": ["HSE06 single point with band energies (24 atoms, 36 k-points, bands at 6 k-points, spin-polarised): 68 s on 16 vCPUs (AMD EPYC).", "r²SCAN+U single point with independent-particle optics (24 atoms, 144 k-points, 36-point k-mesh for the optics, 207 bands, k·p interpolation between the k-points, spin-polarised): 75 s on 16 vCPUs (AMD EPYC).", "r²SCAN+U single point with independent-particle optics (24 atoms, 144 k-points, 1 k-point for the optics, 70 empty bands, spin-polarised): 25 s on 16 vCPUs (AMD EPYC).", "Together these used 45 vCPU-minutes."]}}